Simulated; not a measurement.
{"formula": "La2MnAu3Ge4", "space_group": "P-4m2", "property": "magnetocrystalline anisotropy and orbital moments", "method": {"name": "r²SCAN with spin–orbit coupling, in the projected form, by second variation, summed by tetrahedra", "program": "dft", "known_error": "On 20 ferromagnetic metals in our tests, given their measured structures and orders, it had the measured easy direction for 16 and the anisotropy constant within a factor of two for 10, but another order can reverse its sign. r²SCAN has no unique form for spins that can tilt. On 60 random magnets with small cells, in the DFT code but with smearing, older PAW data and coarser k-meshes, the spin–orbit part in its multicollinear form, which we trust less, differed from the projected form's by a median of 21%, and had the other sign for 6. In the projected form, second variation came within 10% of self-consistent runs for 56 of the 58 of those that had both."}, "notes": ["With so heavy an element, second variation can be a third off a self-consistent result.", "The anisotropy is for 0 K, and includes the dipolar energy. We haven't tested the orbital moments against measurements.", "An element's sites are numbered as they come in the structure.", "The remaining notes are on the crystal's structure and ground state.", "r²SCAN can give a metal moments that are too large, or that the real one lacks, and can choose the wrong order."], "caution": "The crystal's structure or ground state is in some doubt; see the notes after the results.", "structure": {"cell": {"a": 4.41, "c": 10.719}, "sites": [["La", "2g", 0, 0.5, 0.2515], ["Mn", "1a", 0, 0, 0], ["Au", "1b", 0.5, 0.5, 0], ["Au", "2g", 0, 0.5, 0.6309], ["Ge", "1c", 0.5, 0.5, 0.5], ["Ge", "1d", 0, 0, 0.5], ["Ge", "2g", 0, 0.5, 0.8676]], "relaxed_in": "r²SCAN", "starting_structure": "a calculated one from the Alexandria database"}, "values": {"anisotropy_constant_MJ_per_m3": -0.89, "anisotropy_energy_meV_per_magnetic_atom": -1.2, "easy_plane_at_right_angles_to": "c", "direction_is_clear_of_the_k_point_error": true, "field_that_turns_it_out_of_the_plane_T": 9.5, "spin_magnetisation_T": 0.24, "orbital_moments_μB": {"spins along c": {"La": -0.001, "Mn": 0.006, "Au1": 0.016, "Au2": 0.002}, "spins along a": {"La": -0.004, "Mn": 0.014, "Au1": 0.005, "Au2": 0.005}}}, "ground_state": {"method": "r²SCAN", "program": "dft", "energy_above_hull_meV_per_atom": 10, "magnetic_order": "ferromagnetic", "kind_of_order_is_decided_in_this_method": false}, "notes_on_the_results": {"notes": ["Spin–orbit coupling is added to the collinear state by second variation. In r²SCAN the spin moments within atomic spheres are La 0.04, Mn 3.97, Au1 0.03, Ge3 −0.07 μB.", "The spins lie in the plane at right angles to c. Along c they cost 1.16 meV per magnetic atom more, so K = −0.89 MJ/m³, to within about 0.10 from the k-points and how they are summed.", "In meV per magnetic atom, the energy along a less that along c is made of −0.97 from spin–orbit coupling in second variation with smearing, −0.14 from removing the smearing and −0.04 from the dipolar fields between the atoms (without a sample's shape). Half the change in each element's spin–orbit energy is La −0.06, Mn −0.11, Au −0.73, Ge −0.03. That splits what two elements cause together equally between them, and would add up to the first part if second order were exact.", "Orbital moments are means over a site's atoms, projected on orthogonalised (Löwdin) atomic orbitals, in second variation, and positive where parallel to the atom's spin.", "As a magnet it has no easy axis, and so no magnetic hardness.", "The dipolar part is summed over the spin density of the run without spin–orbit coupling. It leaves out each atom's field on itself, taking an atom to be all the points that lie nearest to it.", "In its projected form, r²SCAN sees the spin density only along the direction that is being tested, so a tilt of the spins away from that direction has no exchange field.", "The finest k-mesh has 5,832 points. The directions' energies are summed on it by tetrahedra, which have no smearing but converge more slowly with the k-mesh. The density, the spin and orbital moments and the elements' shares have a Gaussian smearing of 0.1 eV. The PAW data and the cutoff, of 528 eV, are the defaults of the DFT code.", "The remaining notes are on the crystal's structure and ground state.", "The magnetic order is undecided, since the lowest states are too close to rank with confidence."]}, "run_times": {"this_property": ["r²SCAN single point (10 atoms, 216 k-points, spin-polarised): 56 s on 4 vCPUs (Intel Xeon).", "NumPy and SciPy, dipolar sum over the spin density: 10 s on 4 vCPUs (Intel Xeon).", "r²SCAN single point with force-theorem magnetic anisotropy, continued from the converged state, 2 runs (10 atoms, 216 k-points, spin-polarised): 6.4 min (1,728-point k-mesh for the non-self-consistent bands) and 14 min (5,832-point k-mesh for the non-self-consistent bands) on 4 vCPUs (Intel Xeon).", "Together these used 86 vCPU-minutes."]}}